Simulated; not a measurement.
{"formula": "Hf4CoCu", "space_group": "P4/mmm", "property": "electric field gradients and quadrupole couplings", "method": {"name": "r²SCAN", "program": "dft", "known_error": "In our tests on 74 crystals, none a known magnet or with a U, 83 quadrupole couplings lay typically 10% from the measured ones, but small ones can be far off, and in four salts with nearly degenerate d orbitals Fe's Mössbauer splittings were mostly 1.6 to 3 times too large."}, "notes": ["The gradients are for atoms at rest. Vzz is the tensor's principal value of largest size. A coupling is the size of eQVzz/h, for the isotope's tabulated quadrupole moment Q (Stone, IAEA, INDC(NDS)-0833, 2021). A site's number counts its element's sites in the structure's order.", "Spin–orbit coupling is left out, which can move the gradients at and beside Hf. In our tests it moved some heavy elements' by next to nothing, and Bi's in Bi₂Se₃ by over half.", "The gradients are those of the magnetic state, whose order, uneven filling of the orbitals or slight distortion can give a site a gradient or an asymmetry that the structure's symmetry forbids. Where it makes a site's atoms differ, the largest is given. An NQR line leaves out the hyperfine field of that order, which would split it.", "The remaining notes are on the crystal's structure and ground state.", "r²SCAN puts the magnetic metals Cr, Fe and Co too low in energy beside many of their compounds, so one that has been made can seem unstable, most of all where that element is among its competing phases.", "r²SCAN can give a metal moments that are too large, or that the real one lacks, and can choose the wrong order."], "caution": "Some of these results are doubtful; see the notes after them.", "structure": {"cell": {"a": 3.164, "c": 10.918}, "sites": [["Hf", "2g", 0, 0, 0.3409], ["Hf", "2h", 0.5, 0.5, 0.1483], ["Co", "1a", 0, 0, 0], ["Cu", "1d", 0.5, 0.5, 0.5]], "relaxed_in": "r²SCAN", "starting_structure": "a calculated one from the Alexandria database"}, "values": {"sites": {"Hf1": {"Vzz_1e21_V_per_m2": 1.76, "asymmetry": 0.0, "isotope": "177Hf", "quadrupole_coupling_size_MHz": 143, "highest_NQR_line_MHz": 30.7}, "Hf2": {"Vzz_1e21_V_per_m2": -0.17, "asymmetry": 0.0, "isotope": "177Hf", "quadrupole_coupling_size_MHz": 13.6, "highest_NQR_line_MHz": 2.91}, "Co": {"Vzz_1e21_V_per_m2": -1.78, "asymmetry": 0.0, "isotope": "59Co", "quadrupole_coupling_size_MHz": 18.1, "highest_NQR_line_MHz": 3.87}, "Cu": {"Vzz_1e21_V_per_m2": -3.82, "asymmetry": 0.0, "Vzz_axis": "along c", "isotope": "63Cu", "quadrupole_coupling_size_MHz": 20.3, "highest_NQR_line_MHz": 10.2}}}, "ground_state": {"method": "r²SCAN", "program": "dft", "energy_above_hull_meV_per_atom": 27, "magnetic_order": "ferromagnetic"}, "notes_on_the_results": {"notes": ["By Löwdin's projections, Cu's d orbitals hold 9.66 electrons, and dxy + dx²−y² − (dxz + dyz)/2 − dz² is −0.02, with z along the axis of Vzz. These counts move charge from anions to cations, so they compare only between sites with like neighbours, and to about 0.03 electron. A positive imbalance makes Vzz more positive, but uneven p orbitals, which aren't counted, often outweigh it.", "At Hf1, Hf2 and Co, a coarser mesh of k-points may change the gradient by up to a quarter, or by 0.04 × 10²¹ V/m² where it is small."]}, "run_times": {"this_property": ["r²SCAN single point with electric field gradients, 2 runs (6 atoms, spin-polarised): 54 s (1,568 k-points) and 91 s (3,610 k-points) on 16 vCPUs (AMD EPYC).", "r²SCAN single point (6 atoms, 968 k-points, spin-polarised): 2.5 min on 4 vCPUs (AMD EPYC).", "Together these used 49 vCPU-minutes."]}}